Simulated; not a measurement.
{"series": "the step X• + HF → X–F + H (X is the site's own atom), at the dangling bonds in a stack of Si₃N₄ on the polar faces of Al₀.₂₅Ga₀.₇₅N", "what_changes": "the site", "about": "These values are gathered from the members' own records, and the series may have further members that aren't given here. A pair of members is compared in the methods that have both. The methods disagree on it if two put it in opposite orders, each by more than any stated margin, and it's otherwise too close to tell if one is within that margin. Signs are counted likewise. A percentage is null where the mean size is within the margin. Agreement between methods doesn't show that they're right.", "quantities": [{"quantity": "the barrier from the start, in eV", "methods_and_checks": ["Plane-wave PAW DFT, with waves that fade out about a cutoff of 510 eV and end at 561, the one k-point (¼, ¼, ¼) and 0.01 eV of Gaussian smearing. A learned potential proposed each route, and r²SCAN and HSE06 each relaxed its ends and its elastic band, unless a member's note says otherwise. The other hybrids are single points on HSE06's path, and the other functionals on r²SCAN's. Each member has its own lowest route, so the partner atoms can differ, as well as what the series changes. A route has a start and an end. Each is this route's own local minimum, with the reactants or the products side by side, and their lowest form can lie well under it. A site alone was relaxed once from the clean stack's structure, with no search for lower forms. Against 10 measured activation energies of H₂'s reaction with dangling bonds and of the H's loss, with zero-point terms, HSE06 was 0.35 eV off on average (16% of their size). That missed our marks, but beat predicting no change between like cases. The others' mean misses were: HISS 0.36 eV (17%), r²SCAN 0.39 eV (18%). At the Si and Ge of a channel, its barriers counted from H₂ in the gas were on average 0.33 eV too low (21%), and its energies to free an H atom 0.48 eV too high (18%). Some of the measured barriers count from H₂ dissolved in the oxide, which could move that first error by 0.1 eV (6%) either way. Those are all in Si, SiGe, SiC or SiO₂, and no other material's, passivant's or step's energy was checked."], "members": [{"member": "a dangling bond on Si, backed by three N, at H166, 5.1 Å into the amorphous Si₃N₄ from interface 2, the N face, (000-1), of Al₀.₂₅Ga₀.₇₅N under Si₃N₄", "note": "In HSE06 and r²SCAN the start reacted as it relaxed, so it was relaxed again with Si165–F293 held apart, at about a learned potential's distance. It is no minimum, and energies that count from it depend on that distance. In HSE06 the path from the end has to climb at least 1.42 eV out of a well past the top, which is more than its barrier. So no rate is given that way. In HSE06 and r²SCAN the top still has the end's bonds unstretched. They change between other images, where a top of their own wasn't climbed, and could be higher. In HSE06 the path passes a well of at least 1.42 eV, so it is more than one step, and only one of its tops was climbed. In HSE06 the path dips at least 1.42 eV under its start on that side of the top, so the barrier from that dip is higher. In r²SCAN the path from the end has to climb at least 1.57 eV out of a well past the top, which is more than its barrier. So no rate is given that way. In r²SCAN the path passes a well of at least 1.57 eV, so it is more than one step, and only one of its tops was climbed. In r²SCAN the path dips at least 1.57 eV under its start on that side of the top, so the barrier from that dip is higher. The two paths differ in whether N236–H294 changes, so some of the functionals' spread may come from that.", "HSE06": 0.34, "HISS": 0.38, "LC-ωPBE": 0.43, "r²SCAN": 0.15, "r²SCAN+rVV10": 0.13, "RPBE": 0.27}, {"member": "a dangling bond on Si, backed by three N, at H168, 1.0 Å into the amorphous Si₃N₄ from interface 2, the N face, (000-1), of Al₀.₂₅Ga₀.₇₅N under Si₃N₄", "note": "In HSE06 and r²SCAN the H that is given off ends bonded to N5, and not as a free atom. In HSE06 the start lies under 0.03 eV below the top, and so is hardly a minimum. In r²SCAN the start reacted as it relaxed, so it was relaxed again with Si167–F293 held apart, at about a learned potential's distance. It is no minimum, and energies that count from it depend on that distance. In r²SCAN the program warned that the band's barrier is doubtful. In r²SCAN no point of the path is higher than its start, which stands for the top.", "HSE06": 0.01, "HISS": 0.02, "LC-ωPBE": 0.01, "r²SCAN": 0.0, "r²SCAN+rVV10": 0.0, "RPBE": 0.0}], "agreement": {"margin": 0.05, "all methods": {"on_each_member's_sign": {"agree": 1, "disagree": 0, "too_close_to_tell": 1}, "on_each_pair's_order": {"agree": 1, "disagree": 0}}, "HISS against HSE06": {"on_each_member's_sign": {"agree": 1, "disagree": 0, "too_close_to_tell": 1}, "on_each_pair's_order": {"agree": 1, "disagree": 0}, "mean_difference": 0.025, "mean_absolute_difference_as_percent_of_the_mean_size": 14.3, "mean_absolute_difference_in_changes_between_members_as_percent_of_their_mean_size": 9.1}, "LC-ωPBE against HSE06": {"on_each_member's_sign": {"agree": 1, "disagree": 0, "too_close_to_tell": 1}, "on_each_pair's_order": {"agree": 1, "disagree": 0}, "mean_difference": 0.045, "mean_absolute_difference_as_percent_of_the_mean_size": 25.7, "mean_absolute_difference_in_changes_between_members_as_percent_of_their_mean_size": 27.3}, "r²SCAN against HSE06": {"on_each_member's_sign": {"agree": 1, "disagree": 0, "too_close_to_tell": 1}, "on_each_pair's_order": {"agree": 1, "disagree": 0}, "mean_difference": -0.1, "mean_absolute_difference_as_percent_of_the_mean_size": 57.1, "mean_absolute_difference_in_changes_between_members_as_percent_of_their_mean_size": 54.5}, "r²SCAN+rVV10 against HSE06": {"on_each_member's_sign": {"agree": 1, "disagree": 0, "too_close_to_tell": 1}, "on_each_pair's_order": {"agree": 1, "disagree": 0}, "mean_difference": -0.11, "mean_absolute_difference_as_percent_of_the_mean_size": 62.9, "mean_absolute_difference_in_changes_between_members_as_percent_of_their_mean_size": 60.6}, "RPBE against HSE06": {"on_each_member's_sign": {"agree": 1, "disagree": 0, "too_close_to_tell": 1}, "on_each_pair's_order": {"agree": 1, "disagree": 0}, "mean_difference": -0.04, "mean_absolute_difference_as_percent_of_the_mean_size": 22.9, "mean_absolute_difference_in_changes_between_members_as_percent_of_their_mean_size": 18.2}}}, {"quantity": "the top's height over the separated reactants, with the site neutral, any molecule in the gas and any carrier at the band edge of Al₀.₂₅Ga₀.₇₅N, in eV", "methods_and_checks": ["Plane-wave PAW DFT, with waves that fade out about a cutoff of 510 eV and end at 561, the one k-point (¼, ¼, ¼) and 0.01 eV of Gaussian smearing. A learned potential proposed each route, and r²SCAN and HSE06 each relaxed its ends and its elastic band, unless a member's note says otherwise. The other hybrids are single points on HSE06's path, and the other functionals on r²SCAN's. Each member has its own lowest route, so the partner atoms can differ, as well as what the series changes. A route has a start and an end. Each is this route's own local minimum, with the reactants or the products side by side, and their lowest form can lie well under it. A site alone was relaxed once from the clean stack's structure, with no search for lower forms. Against 10 measured activation energies of H₂'s reaction with dangling bonds and of the H's loss, with zero-point terms, HSE06 was 0.35 eV off on average (16% of their size). That missed our marks, but beat predicting no change between like cases. The others' mean misses were: HISS 0.36 eV (17%), r²SCAN 0.39 eV (18%). At the Si and Ge of a channel, its barriers counted from H₂ in the gas were on average 0.33 eV too low (21%), and its energies to free an H atom 0.48 eV too high (18%). Some of the measured barriers count from H₂ dissolved in the oxide, which could move that first error by 0.1 eV (6%) either way. Those are all in Si, SiGe, SiC or SiO₂, and no other material's, passivant's or step's energy was checked."], "members": [{"member": "a dangling bond on Si, backed by three N, at H166, 5.1 Å into the amorphous Si₃N₄ from interface 2, the N face, (000-1), of Al₀.₂₅Ga₀.₇₅N under Si₃N₄", "note": "In HSE06 and r²SCAN the start reacted as it relaxed, so it was relaxed again with Si165–F293 held apart, at about a learned potential's distance. It is no minimum, and energies that count from it depend on that distance. In HSE06 the path from the end has to climb at least 1.42 eV out of a well past the top, which is more than its barrier. So no rate is given that way. In HSE06 and r²SCAN the top still has the end's bonds unstretched. They change between other images, where a top of their own wasn't climbed, and could be higher. In HSE06 the path passes a well of at least 1.42 eV, so it is more than one step, and only one of its tops was climbed. In HSE06 the path dips at least 1.42 eV under its start on that side of the top, so the barrier from that dip is higher. In r²SCAN the path from the end has to climb at least 1.57 eV out of a well past the top, which is more than its barrier. So no rate is given that way. In r²SCAN the path passes a well of at least 1.57 eV, so it is more than one step, and only one of its tops was climbed. In r²SCAN the path dips at least 1.57 eV under its start on that side of the top, so the barrier from that dip is higher. The two paths differ in whether N236–H294 changes, so some of the functionals' spread may come from that.", "HSE06": 0.3, "HISS": 0.27, "LC-ωPBE": 0.36, "r²SCAN": -0.1, "r²SCAN+rVV10": -0.31, "RPBE": 0.66}, {"member": "a dangling bond on Si, backed by three N, at H168, 1.0 Å into the amorphous Si₃N₄ from interface 2, the N face, (000-1), of Al₀.₂₅Ga₀.₇₅N under Si₃N₄", "note": "In HSE06 and r²SCAN the H that is given off ends bonded to N5, and not as a free atom. In HSE06 the start lies under 0.03 eV below the top, and so is hardly a minimum. In r²SCAN the start reacted as it relaxed, so it was relaxed again with Si167–F293 held apart, at about a learned potential's distance. It is no minimum, and energies that count from it depend on that distance. In r²SCAN the program warned that the band's barrier is doubtful. In r²SCAN no point of the path is higher than its start, which stands for the top.", "HSE06": -0.33, "HISS": -0.36, "LC-ωPBE": -0.38, "r²SCAN": -0.55, "r²SCAN+rVV10": -0.74, "RPBE": 0.03}], "agreement": {"margin": 0.05, "all methods": {"on_each_member's_sign": {"agree": 0, "disagree": 1, "too_close_to_tell": 1}, "on_each_pair's_order": {"agree": 1, "disagree": 0}}, "HISS against HSE06": {"on_each_member's_sign": {"agree": 2, "disagree": 0}, "on_each_pair's_order": {"agree": 1, "disagree": 0}, "mean_difference": -0.03, "mean_absolute_difference_as_percent_of_the_mean_size": 9.5, "mean_absolute_difference_in_changes_between_members_as_percent_of_their_mean_size": 0.0}, "LC-ωPBE against HSE06": {"on_each_member's_sign": {"agree": 2, "disagree": 0}, "on_each_pair's_order": {"agree": 1, "disagree": 0}, "mean_difference": 0.005, "mean_absolute_difference_as_percent_of_the_mean_size": 17.5, "mean_absolute_difference_in_changes_between_members_as_percent_of_their_mean_size": 17.5}, "r²SCAN against HSE06": {"on_each_member's_sign": {"agree": 1, "disagree": 1}, "on_each_pair's_order": {"agree": 1, "disagree": 0}, "mean_difference": -0.31, "mean_absolute_difference_as_percent_of_the_mean_size": 98.4, "mean_absolute_difference_in_changes_between_members_as_percent_of_their_mean_size": 28.6}, "r²SCAN+rVV10 against HSE06": {"on_each_member's_sign": {"agree": 1, "disagree": 1}, "on_each_pair's_order": {"agree": 1, "disagree": 0}, "mean_difference": -0.51, "mean_absolute_difference_as_percent_of_the_mean_size": 161.9, "mean_absolute_difference_in_changes_between_members_as_percent_of_their_mean_size": 31.7}, "RPBE against HSE06": {"on_each_member's_sign": {"agree": 1, "disagree": 0, "too_close_to_tell": 1}, "on_each_pair's_order": {"agree": 1, "disagree": 0}, "mean_difference": 0.36, "mean_absolute_difference_as_percent_of_the_mean_size": 114.3, "mean_absolute_difference_in_changes_between_members_as_percent_of_their_mean_size": 0.0}}}, {"quantity": "the reaction energy between the separated reactants and products, in eV", "methods_and_checks": ["Plane-wave PAW DFT, with waves that fade out about a cutoff of 510 eV and end at 561, the one k-point (¼, ¼, ¼) and 0.01 eV of Gaussian smearing. A learned potential proposed each route, and r²SCAN and HSE06 each relaxed its ends and its elastic band, unless a member's note says otherwise. The other hybrids are single points on HSE06's path, and the other functionals on r²SCAN's. Each member has its own lowest route, so the partner atoms can differ, as well as what the series changes. A route has a start and an end. Each is this route's own local minimum, with the reactants or the products side by side, and their lowest form can lie well under it. A site alone was relaxed once from the clean stack's structure, with no search for lower forms. Against 10 measured activation energies of H₂'s reaction with dangling bonds and of the H's loss, with zero-point terms, HSE06 was 0.35 eV off on average (16% of their size). That missed our marks, but beat predicting no change between like cases. The others' mean misses were: HISS 0.36 eV (17%), r²SCAN 0.39 eV (18%). At the Si and Ge of a channel, its barriers counted from H₂ in the gas were on average 0.33 eV too low (21%), and its energies to free an H atom 0.48 eV too high (18%). Some of the measured barriers count from H₂ dissolved in the oxide, which could move that first error by 0.1 eV (6%) either way. Those are all in Si, SiGe, SiC or SiO₂, and no other material's, passivant's or step's energy was checked."], "members": [{"member": "a dangling bond on Si, backed by three N, at H166, 5.1 Å into the amorphous Si₃N₄ from interface 2, the N face, (000-1), of Al₀.₂₅Ga₀.₇₅N under Si₃N₄", "note": "In HSE06 and r²SCAN the start reacted as it relaxed, so it was relaxed again with Si165–F293 held apart, at about a learned potential's distance. It is no minimum, and energies that count from it depend on that distance. In HSE06 the path from the end has to climb at least 1.42 eV out of a well past the top, which is more than its barrier. So no rate is given that way. In HSE06 and r²SCAN the top still has the end's bonds unstretched. They change between other images, where a top of their own wasn't climbed, and could be higher. In HSE06 the path passes a well of at least 1.42 eV, so it is more than one step, and only one of its tops was climbed. In HSE06 the path dips at least 1.42 eV under its start on that side of the top, so the barrier from that dip is higher. In r²SCAN the path from the end has to climb at least 1.57 eV out of a well past the top, which is more than its barrier. So no rate is given that way. In r²SCAN the path passes a well of at least 1.57 eV, so it is more than one step, and only one of its tops was climbed. In r²SCAN the path dips at least 1.57 eV under its start on that side of the top, so the barrier from that dip is higher. The two paths differ in whether N236–H294 changes, so some of the functionals' spread may come from that.", "HSE06": -0.54, "HISS": -0.73, "LC-ωPBE": -0.72, "r²SCAN": -0.68, "r²SCAN+rVV10": -0.79, "RPBE": -0.08}, {"member": "a dangling bond on Si, backed by three N, at H168, 1.0 Å into the amorphous Si₃N₄ from interface 2, the N face, (000-1), of Al₀.₂₅Ga₀.₇₅N under Si₃N₄", "note": "In HSE06 and r²SCAN the H that is given off ends bonded to N5, and not as a free atom. In HSE06 the start lies under 0.03 eV below the top, and so is hardly a minimum. In r²SCAN the start reacted as it relaxed, so it was relaxed again with Si167–F293 held apart, at about a learned potential's distance. It is no minimum, and energies that count from it depend on that distance. In r²SCAN the program warned that the band's barrier is doubtful. In r²SCAN no point of the path is higher than its start, which stands for the top.", "HSE06": -0.64, "HISS": -0.82, "LC-ωPBE": -0.82, "r²SCAN": -0.75, "r²SCAN+rVV10": -0.85, "RPBE": -0.21}], "agreement": {"margin": 0.05, "all methods": {"on_each_member's_sign": {"agree": 2, "disagree": 0}, "on_each_pair's_order": {"agree": 1, "disagree": 0}}, "HISS against HSE06": {"on_each_member's_sign": {"agree": 2, "disagree": 0}, "on_each_pair's_order": {"agree": 1, "disagree": 0}, "mean_difference": -0.185, "mean_absolute_difference_as_percent_of_the_mean_size": 31.4, "mean_absolute_difference_in_changes_between_members_as_percent_of_their_mean_size": 10.0}, "LC-ωPBE against HSE06": {"on_each_member's_sign": {"agree": 2, "disagree": 0}, "on_each_pair's_order": {"agree": 1, "disagree": 0}, "mean_difference": -0.18, "mean_absolute_difference_as_percent_of_the_mean_size": 30.5, "mean_absolute_difference_in_changes_between_members_as_percent_of_their_mean_size": 0.0}, "r²SCAN against HSE06": {"on_each_member's_sign": {"agree": 2, "disagree": 0}, "on_each_pair's_order": {"agree": 1, "disagree": 0}, "mean_difference": -0.125, "mean_absolute_difference_as_percent_of_the_mean_size": 21.2, "mean_absolute_difference_in_changes_between_members_as_percent_of_their_mean_size": 30.0}, "r²SCAN+rVV10 against HSE06": {"on_each_member's_sign": {"agree": 2, "disagree": 0}, "on_each_pair's_order": {"agree": 1, "disagree": 0}, "mean_difference": -0.23, "mean_absolute_difference_as_percent_of_the_mean_size": 39.0, "mean_absolute_difference_in_changes_between_members_as_percent_of_their_mean_size": 40.0}, "RPBE against HSE06": {"on_each_member's_sign": {"agree": 2, "disagree": 0}, "on_each_pair's_order": {"agree": 1, "disagree": 0}, "mean_difference": 0.445, "mean_absolute_difference_as_percent_of_the_mean_size": 75.4, "mean_absolute_difference_in_changes_between_members_as_percent_of_their_mean_size": 30.0}}}]}